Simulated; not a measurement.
{"formula": "Sr5In2P6", "space_group": "Pbam", "property": "refractive index and optical absorption", "method": {"name": "r²SCAN+rVV10 by independent particles, moved to HSE06's gap, without excitons, local fields, phonons or spin–orbit coupling", "program": "dft", "known_error": "In our tests on 54 crystals with direct gaps over 1.2 eV, it missed the refractive index measured below the gap by 3% on average, while Abbe numbers were about a quarter too high, and absorption near the edge was often only half the measured."}, "notes": ["Local fields, which are strong in a molecule or a molecular ion, would lower the index most along its bonds, and can halve the birefringence.", "Coordinates of k are in the reciprocal axes of the conventional cell."], "caution": "Some of these results are doubtful; see the notes after them.", "values": {"refractive_index_at_long_wavelengths": 2.92, "electronic_permittivity": 8.55, "refractive_index_at_589_nm": 3.52, "refractive_index_at_589_nm_by_polarisation": {"along a": 3.34, "along b": 3.89, "along c": 3.32}, "birefringence_at_long_wavelengths": 0.211, "birefringence_at_589_nm": 0.574, "abbe_number": null, "onset_of_direct_absorption_at_1_per_μm_eV": 1.68, "onset_above_band_gap_eV": 0.69, "onset_of_direct_absorption_at_10_per_μm_eV": 2.3, "direct_absorption_at_589_nm_per_μm": 8.4, "efficiency_of_an_ideal_solar_cell_0.5_μm_thick_by_direct_absorption_percent": 17.3}, "structure": {"cell": {"a": 11.792, "b": 13.554, "c": 4.27}, "sites": [["Sr", "2a", 0, 0, 0], ["Sr", "4g", 0.0846, 0.2558, 0], ["Sr", "4g", 0.1776, 0.5131, 0], ["In", "4h", 0.1727, 0.7152, 0.5], ["P", "4g", 0.1617, 0.8202, 0], ["P", "4h", 0.0157, 0.4174, 0.5], ["P", "4h", 0.1546, 0.1015, 0.5]], "relaxed_in": "r²SCAN+rVV10", "starting_structure": "a guess, made by putting other elements into another crystal's structure, and relaxing or resizing it with learned potentials"}, "ground_state": {"method": "r²SCAN+rVV10", "program": "dft", "energy_above_hull_meV_per_atom": 0, "magnetic_order": "none"}, "notes_on_the_results": {"notes": ["Every transition is moved up by 0.40 eV, which makes the least direct gap 0.99 eV, as in HSE06. That is also its band gap.", "The transition across r²SCAN+rVV10's least direct gap, at a point near k = (0, 0.41, 0), is forbidden or nearly so: its Kane energy 2|p|²/m is under 0.01 eV. The first transition at that point whose mean Kane energy is 1 eV or more lies 1.01 eV higher.", "Direct absorption that is under 1 per μm, but can still matter in a thick piece, begins at the least direct gap of 0.99 eV.", "Some polarisation reaches 1 per μm at 1.56 eV, and at 1.71 eV all of them do, a spread of 0.15 eV. By axis, it is first reached at 1.71 eV along a, 1.66 eV along b and 1.56 eV along c.", "Up to 8 eV, the mean ε₂, smoothed by 0.1 eV, has peaks of 6.5 at 2.6 eV and 13 at 3.9 eV.", "Light of 589 nm lies above the direct gap, so the index there is the real part of a complex one, which we haven't tested and which can change fast with the wavelength. The mean index rises by 0.0268 from 656 to 486 nm, for an Abbe number of 94.0, which doesn't count, since the crystal absorbs at or near those wavelengths.", "Sunlight (AM1.5G) offers 48.9 mA/cm² above the band gap of 0.99 eV, of which a film 500 nm thick on a mirror, with no reflection at its front, absorbs 27.5. With only the radiative loss of a perfect absorber with that gap, a film's efficiency would be 17.3%.", "The onsets share the error of HSE06's gap. In our tests on 27 semiconductors to which it gave under 1 eV, HSE06 missed the measured gap by 0.2 eV on average.", "The remaining notes are on the crystal's structure and ground state.", "At its size, the gap in r²SCAN+rVV10 is typically 20 to 40% too narrow, by our tests, and can be under half the real one."]}, "run_times": {"this_property": ["HSE06 single point with band energies (26 atoms, 12 k-points, bands at 6 k-points): 36 s on 32 vCPUs (AMD EPYC).", "r²SCAN+rVV10 single point with independent-particle optics, 2 runs (26 atoms, 60 k-points): 38 s (1 k-point for the optics, 90 empty bands) and 13 min (173 empty bands, k·p interpolation between the k-points) on 16 vCPUs (AMD EPYC).", "Together these used 4.0 vCPU-hours."]}}